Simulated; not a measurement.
{"formula": "SiAsTe3", "space_group": "R-3", "property": "point defect", "of": {"defect": "As vacancy"}, "method": {"name": "r²SCAN+rVV10 supercell at one k-point, searched from several starting structures in PBEsol, corrected for its size, and set against HSE06's band edges", "program": "VASP 6.6.1, with our DFT code for the band edges and the permittivity, and pydefect 0.10.1 for the correction", "known_error": "This sort of defect wasn't checked systematically, but donors' levels deeper than 0.1 eV were 0.4 eV from measured ones on average, and anion vacancies' 0.6 eV; formation energies were 0.5 eV off for Schottky and Frenkel pairs, nearly all in halides, and a like calculation of neutral oxygen vacancies was 0.8 eV off."}, "notes": ["Charges from +3 to −3 were calculated, in a supercell of 50 atoms whose images lie 10.7 Å apart. There, at one mean-value k-point, away from Γ, VASP relaxed 14 defect structures with PBEsol, and then, with r²SCAN+rVV10, the best at each charge that the defect held. A relaxation stops, often at its first step in the second functional, once it is predicted to gain under 4 meV more in the first or 8 meV in the second, and that gain is counted. One that runs out of steps may have up to 50 meV left. The size correction (after Kumagai and Oba) uses a static permittivity of 12 to 66 by axis.", "The remaining notes are on the crystal's structure and ground state.", "Without spin–orbit coupling, a narrow gap in r²SCAN+rVV10 of a compound of Sb, Te, Hg or Tl can be too wide as well as too narrow.", "With spin–orbit coupling a gap in r²SCAN+rVV10 is usually too narrow, so it needn't be nearer the real one than the gap without."], "caution": "Some of these results are doubtful; see the notes after them.", "structure": {"cell": {"a": 6.964, "c": 21.235}, "sites": [["Si", "6c", 0, 0, 0.0537], ["As", "6c", 0, 0, 0.3317], ["Te", "18f", 0.0026, 0.3488, 0.9127]], "relaxed_in": "r²SCAN+rVV10", "starting_structure": "a guess, made by putting other elements into another crystal's structure, and relaxing or resizing it with learned potentials"}, "values": {"host_band_gap_eV": 1.03, "stable_charges": [0, -1, -2, -3], "transition_levels": [{"charges": "0/-1", "above_valence_band_eV": 0.01, "below_conduction_band_eV": 1.02, "kind": "shallow acceptor"}, {"charges": "-1/-2", "above_valence_band_eV": 0.02, "below_conduction_band_eV": 1.01, "kind": "shallow acceptor"}, {"charges": "-2/-3", "above_valence_band_eV": 0.04, "below_conduction_band_eV": 0.98, "kind": "shallow acceptor"}], "formation_energy_with_fermi_level_at_valence_band_top_eV": {"0": 1.38, "-1": 1.38, "-2": 1.4, "-3": 1.45}, "formation_energy_with_fermi_level_in_mid_gap_eV": -0.1, "growth_for_these_energies": {"favours_the_defect": "most", "chemical_potentials_from_elements_at_0_K_eV": {"As": -0.03}, "in_equilibrium_with": ["elemental Te", "solid SiAs₂ from the Materials Project", "solid SiTe₂ (structure by analogy)"]}}, "ground_state": {"method": "r²SCAN+rVV10", "program": "our DFT code", "energy_above_hull_meV_per_atom": 2, "magnetic_order": "none"}, "notes_on_the_results": {"notes": ["From another starting structure this defect rearranged the whole cell, so a lower form exists, its energies are upper limits, and its levels may be wrong.", "Aligned by the mean electrostatic potential, HSE06's valence-band top lies 0.15 eV below r²SCAN+rVV10's, and its conduction-band bottom 0.11 eV above r²SCAN+rVV10's, whose gap is 0.77 eV with the supercell's settings. These values leave out spin–orbit coupling, which narrows the ground state's gap by 0.11 eV. Unless it is said below, a deep level stays put while those edges move, so its depth changes by that edge's shift.", "The level (0/−1) is shallow: no deeper state of its hole was found by a search that began in PBEsol, and a hydrogen-like model with a calculated band mass of 0.49 free-electron masses binds it by under 0.01 eV. The level (−1/−2) is shallow: no deeper state of its hole was found by a search that began in PBEsol, and a hydrogen-like model with a calculated band mass of 0.49 free-electron masses binds it by roughly 0.019 eV. The level (−2/−3) is shallow: no deeper state of its hole was found by a search that began in PBEsol, and a hydrogen-like model with a calculated band mass of 0.49 free-electron masses binds it by roughly 0.044 eV.", "At a charge of −3, its 6 nearest Te (at first 2.90 to 2.97 Å away) move by under 0.05 Å on average.", "These energies put the crystal 2 meV per atom above its competing phases of other formulas, which is within the functional's error, so it is taken as level with them, which narrows the chemical potentials' range or fixes them.", "With the Fermi level less than 0.55 eV below the conduction-band bottom its energy is below zero, so it would form until it had pushed the Fermi level back.", "The remark that a lower form exists rests on a run at a charge of −5, beyond the charges that were calculated here. So a further charge may be stable, but that doesn't show a lower form at any of these."]}, "run_times": {"this_property": ["Our DFT code, r²SCAN single point, 2 runs (10 atoms): 8 s (50 k-points) and 16 s (162 k-points) on 4 vCPUs (AMD EPYC).", "Our DFT code, r²SCAN single point with band energies, 2 runs (10 atoms, 98 k-points): 9 s (bands at 89 k-points) and 10 s (bands at 67 k-points) on 16 vCPUs (AMD EPYC).", "Our DFT code, r²SCAN single point with band energies, 3 runs (10 atoms): from 6 s (81 k-points, bands at 4 k-points) to 18 s (98 k-points, bands at 45 k-points) on 4 vCPUs (AMD EPYC), summing to 37 s.", "Our DFT code, HSE06 single point with band energies (10 atoms, 4×4×4 k-mesh, bands at 2 k-points): 3.4 min on 16 vCPUs (Intel Xeon).", "Our DFT code, r²SCAN DFPT Γ-point phonons, permittivity and Born charges with their ground state (10 atoms, 98 k-points, further k-points of its own for the field's response): 1.9 min on 16 vCPUs (AMD EPYC).", "pydefect, finite-size charge corrections, 15 runs: 2 to 3 s each on 4 vCPUs, summing to 35 s.", "Its runs, timed or not, include those on the perfect crystal, and any on an element, but not those behind its hull of competing phases."]}}